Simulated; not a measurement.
{"formula": "Mg7Pd", "space_group": "R-3m", "property": "relaxed structure and formation energy", "method": {"name": "r²SCAN", "program": "dft", "known_error": "On alloys and other crystals with few anions or none in our tests, it missed measured formation enthalpies by 0.05 eV per atom and volumes by 1.5% on average. Its competing phases and elements may have used any of our builds. Put on one zero, their energies agreed within 0.13 meV per atom in nine of ten, but about one magnetic run in fifty ended in another state."}, "notes": ["A learned potential took the relaxation's first steps, and DFT finished it. No distortion of lower symmetry was looked for, except any that an order of spins or orbitals brings, so the crystal may be unstable against one.", "The hull is built from a list of measured and predicted phases of these elements, in the same method. Most of those were relaxed by a learned potential and then loosely by DFT, which in a few left the potential's cell as it was.", "In our tests the cohesive energies of 22 transition metals missed by 0.4 eV per atom on average, and a compound carries its elements' errors in proportion.", "The states at the Fermi level are averaged over about 0.1 eV.", "A label such as Mg1 counts that element's sites, in the structure's order.", "The formation energy is relative to hcp Mg and fcc Pd (ferromagnetic in r²SCAN, unlike the real metal; the moments lower that metal by about 10 meV per Pd atom).", "Our list of phases has no other structure of this formula, so none was compared."], "structure": {"cell": {"a": 4.845, "c": 23.675}, "sites": [["Mg", "3a", 0, 0, 0], ["Mg", "6c", 0, 0, 0.1308], ["Mg", "6c", 0, 0, 0.2518], ["Mg", "6c", 0, 0, 0.3835], ["Pd", "3b", 0, 0, 0.5]], "relaxed_in": "r²SCAN", "before_relaxation": {"source": "a calculated one from the Alexandria database", "space_group": "R-3m", "cell": {"a": 4.885, "c": 23.717}, "sites": [["Mg", "3a", 0, 0, 0], ["Mg", "6c", 0, 0, 0.1306], ["Mg", "6c", 0, 0, 0.2526], ["Mg", "6c", 0, 0, 0.3834], ["Pd", "3b", 0, 0, 0.5]]}}, "values": {"formation_energy_eV_per_atom": -0.157, "energy_above_hull_meV_per_atom": 58, "cohesive_energy_eV_per_atom": 2.17, "band_gap_eV": 0.0, "states_at_fermi_level_per_eV_per_atom": 0.29, "unenhanced_sommerfeld_coefficient_mJ_per_K2_per_mol_of_atoms": 0.69, "density_g_per_cm3": 2.86, "volume_Å3_per_atom": 20.05, "magnetic_order": "none", "dimensions_of_bonding": 3, "is_polar": false, "nearest_neighbours_Å": {"Mg–Pd": 2.76, "Mg–Mg": 2.86}, "neighbours": {"Mg1": "14 Mg (6 at 3.04, 2 at 3.10 and 6 at 3.40 Å)", "Mg2": "11 Mg at 2.86 to 3.39 Å and 3 Pd at 2.92 Å", "Mg3": "11 Mg at 2.86 to 3.40 Å", "Mg4": "1 Pd at 2.76 Å and 10 Mg at 2.89 to 3.39 Å", "Pd": "8 Mg (2 at 2.76 and 6 at 2.92 Å) [cube]"}, "lowest_mixture_of_other_formulas": [{"formula": "Mg26Pd7", "space_group": "Fm-3", "share_of_atoms": 0.589, "formation_energy_eV_per_atom": -0.366, "structure_is_by_analogy": true}, {"formula": "Mg", "share_of_atoms": 0.411}], "energy_above_that_mixture_meV_per_atom": 58}, "notes_on_the_results": {"notes": ["No moments survive from a start with parallel spins."]}, "run_times": {"relaxation_and_ground_state": ["The learned potential PET-MAD, first guess at the structure, which DFT may not use (8 atoms): 11 s on 4 vCPUs (AMD EPYC).", "r²SCAN single point, 4 runs (8 atoms): from 5 s (242 k-points, light settings) to 9 s (500 k-points) on 4 vCPUs (AMD EPYC), summing to 27 s.", "r²SCAN relaxation (8 atoms, 256 k-points, 5 steps): 9 s on 4 vCPUs (AMD EPYC).", "r²SCAN relaxation (8 atoms, 500 k-points, 4 steps): 7 s on 16 vCPUs (AMD EPYC).", "r²SCAN single point with band energies (8 atoms, 256 k-points, bands at 154 k-points): 8 s on 16 vCPUs (AMD EPYC).", "Together these used 7.1 vCPU-minutes."]}}